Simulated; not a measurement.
{"material": "amorphous Si₀.₈Ga₀.₂O₁.₉ on monolayer WS₂", "family": "amorphous insulators on monolayer channels", "design": {"channel": "WS2", "host": "Si", "guest": "Ga", "share": 0.2, "nitrogen": 0}, "what": "one cell of amorphous Si₀.₈Ga₀.₂O₁.₉", "formula": "Ga8O76Si32", "method": "Quenched from the melt with the learned potential PET-MAD, which also gave the vibrations, and relaxed with its cell in r²SCAN (our DFT code). The gap with vibrations is from one snapshot, so its difference from the gap at rest is noisy. A gap is at Γ. It passes over one filled level for every 20 anions, and up to as many empty ones that are spread over fewer than ten atoms. The optical permittivity is from r²SCAN in VASP.", "check_against_measurements": {"summary": "This method failed its check, against 20 barriers for holes by photoemission on MoS₂ and WS₂ of one or more layers. A change of insulator was 1.31 eV off (root mean square), where 0.5 was allowed and predicting no change gives 1.28. The values were 1.0 eV off, and the worst, one each of TiO₂ and ZnO, 2.5 eV. Three changes of channel on silica were 0.95 eV off, against 0.57. Six conduction edges by internal photoemission were from 0.4 eV too low to 1.4 eV too high. These figures are from before hydrogen was tethered to the anions in the melt. The channel's gap, which the barrier for electrons subtracts, is unchecked, as are the density, the permittivity and the bonds.", "properties": {}}, "caveats": ["By our own rule, a cell is partly crystallised if its cations' strongest Bragg peak is over half a perfect crystal's. Glassy ones have 0.15 to 0.4 of it, and some lie between.", "The hybrid's gaps of these glasses can miss those of real films by about 2 eV either way. Silica's is 9.9 eV against a measured 8.9 (Afanas'ev and Stesmans, 2000)."], "quench_ps": 13.8, "partly_crystallised": false, "density_g_cm3": 2.528, "optical_permittivity_zz": 2.214, "gap_ev": {"r2scan": 4.653, "hse06": 5.849, "dielectric_dependent_pbe0": 8.759, "dielectric_dependent_pbe0_with_vibrations": 8.582}, "cations": {"Ga": {"anions_around": 3.875, "median_bond_angstrom": 1.797}, "Si": {"anions_around": 4.0, "median_bond_angstrom": 1.624}}, "largest_force_left_ev_angstrom": 0.048, "structure_from_learned_potential": {"lattice_angstrom": [[12.006, 0.0, 0.0], [0.0, 12.006, 0.0], [0.0, 0.0, 12.006]], "sites_fractional": [["O", 0.7604, 0.9275, 0.7715], ["Ga", 0.5544, 0.7328, 0.8353], ["O", 0.7688, 0.8631, 0.9753], ["O", 0.3603, 0.5656, 0.4197], ["Si", 0.2146, 0.4241, 0.5961], ["O", 0.8619, 0.1211, 0.7401], ["Si", 0.8322, 0.9158, 0.3173], ["O", 0.0002, 0.3344, 0.0725], ["Si", 0.601, 0.3213, 0.7462], ["O", 0.5257, 0.6161, 0.5937], ["O", 0.3873, 0.0063, 0.804], ["Si", 0.4208, 0.3252, 0.9323], ["O", 0.2801, 0.6496, 0.0201], ["Si", 0.4117, 0.1195, 0.0914], ["O", 0.4902, 0.9229, 0.2918], ["O", 0.4429, 0.0073, 0.0252], ["Si", 0.0821, 0.8708, 0.6812], ["Si", 0.4781, 0.2234, 0.2993], ["O", 0.5707, 0.2188, 0.3974], ["Si", 0.0925, 0.7031, 0.3168], ["O", 0.1958, 0.9403, 0.6992], ["O", 0.5715, 0.8924, 0.8834], ["O", 0.1662, 0.6799, 0.4259], ["O", 0.1628, 0.3805, 0.4791], ["O", 0.6132, 0.8761, 0.1167], ["Si", 0.6542, 0.6271, 0.2128], ["O", 0.0352, 0.8631, 0.5523], ["O", 0.16, 0.2268, 0.3133], ["Si", 0.8993, 0.8551, 0.5365], ["O", 0.5878, 0.7305, 0.2757], ["O", 0.5915, 0.2606, 0.6226], ["Si", 0.8793, 0.5475, 0.3035], ["O", 0.7389, 0.5345, 0.6008], ["O", 0.8342, 0.7658, 0.6128], ["O", 0.4729, 0.4059, 0.0299], ["O", 0.4979, 0.6638, 0.9572], ["O", 0.8811, 0.4761, 0.4183], ["Si", 0.5237, 0.8286, 0.2038], ["Si", 0.0624, 0.9705, 0.2657], ["O", 0.1357, 0.3619, 0.6986], ["O", 0.6622, 0.6549, 0.7683], ["Si", 0.4725, 0.7493, 0.5977], ["Si", 0.028, 0.434, 0.1528], ["O", 0.5664, 0.4211, 0.4723], ["Ga", 0.1725, 0.0035, 0.0491], ["Ga", 0.4423, 0.4881, 0.5201], ["Si", 0.0953, 0.3258, 0.3764], ["O", 0.8885, 0.192, 0.9658], ["O", 0.9082, 0.4893, 0.1855], ["O", 0.4661, 0.7819, 0.7247], ["O", 0.576, 0.4534, 0.7222], ["Ga", 0.21, 0.271, 0.8218], ["O", 0.3891, 0.2124, 0.0005], ["O", 0.0139, 0.5396, 0.7457], ["Si", 0.7022, 0.9473, 0.89], ["Ga", 0.5903, 0.9004, 0.4038], ["O", 0.7154, 0.6855, 0.1056], ["O", 0.1216, 0.5084, 0.0876], ["O", 0.868, 0.8227, 0.4088], ["O", 0.7185, 0.3021, 0.8033], ["Ga", 0.7847, 0.1788, 0.8584], ["Si", 0.2317, 0.5753, 0.1212], ["O", 0.0821, 0.4152, 0.2761], ["Si", 0.6313, 0.565, 0.6749], ["Si", 0.252, 0.0296, 0.7859], ["O", 0.3385, 0.7776, 0.3439], ["O", 0.3455, 0.4027, 0.6017], ["O", 0.5048, 0.2871, 0.8348], ["O", 0.0864, 0.8349, 0.2844], ["O", 0.1792, 0.0179, 0.3233], ["O", 0.4201, 0.7687, 0.1365], ["O", 0.9408, 0.9987, 0.3179], ["O", 0.6882, 0.0747, 0.9201], ["Si", 0.4594, 0.4481, 0.1576], ["Si", 0.8646, 0.993, 0.7117], ["O", 0.5635, 0.5322, 0.1839], ["O", 0.9975, 0.6194, 0.5511], ["O", 0.7518, 0.59, 0.2972], ["O", 0.2441, 0.1533, 0.7367], ["O", 0.056, 0.0177, 0.1408], ["Si", 0.4413, 0.9417, 0.9065], ["O", 0.2856, 0.106, 0.1545], ["Si", 0.9917, 0.2724, 0.9518], ["Ga", 0.2723, 0.8141, 0.2194], ["O", 0.9653, 0.3545, 0.8426], ["Si", 0.2478, 0.1299, 0.2881], ["O", 0.183, 0.6667, 0.2143], ["Si", 0.0023, 0.406, 0.7267], ["O", 0.1946, 0.0134, 0.9059], ["O", 0.9742, 0.6447, 0.3123], ["O", 0.1043, 0.7401, 0.7142], ["O", 0.235, 0.8771, 0.0972], ["Si", 0.0802, 0.6212, 0.657], ["O", 0.3627, 0.1672, 0.3486], ["O", 0.9751, 0.2848, 0.4243], ["Si", 0.3903, 0.7253, 0.0063], ["O", 0.8209, 0.8592, 0.1943], ["O", 0.7585, 0.3045, 0.4843], ["O", 0.1138, 0.2255, 0.9274], ["O", 0.4598, 0.3491, 0.2508], ["Si", 0.7353, 0.8205, 0.0973], ["O", 0.3075, 0.3714, 0.8785], ["O", 0.5537, 0.8289, 0.5255], ["Ga", 0.8542, 0.6225, 0.5865], ["O", 0.3694, 0.83, 0.9263], ["O", 0.1929, 0.5552, 0.6211], ["Si", 0.622, 0.3016, 0.4965], ["O", 0.9806, 0.929, 0.7498], ["O", 0.5018, 0.1495, 0.1868], ["O", 0.8514, 0.9747, 0.5769], ["Si", 0.3029, 0.6855, 0.4352], ["O", 0.347, 0.7385, 0.5513], ["O", 0.9274, 0.3808, 0.6165], ["Si", 0.881, 0.3586, 0.4895], ["O", 0.3364, 0.5068, 0.1704], ["O", 0.7148, 0.9671, 0.3578]]}, "structure_after_r2scan": {"lattice_angstrom": [[11.825, -0.181, -0.087], [-0.181, 12.48, -0.091], [-0.087, -0.091, 11.9]], "sites_fractional": [["O", 0.763, 0.921, 0.776], ["Ga", 0.5589, 0.7342, 0.8443], ["O", 0.7716, 0.8699, 0.9824], ["O", 0.3622, 0.5729, 0.4148], ["Si", 0.2163, 0.4234, 0.5915], ["O", 0.8782, 0.1037, 0.7535], ["Si", 0.8351, 0.911, 0.3266], ["O", 0.0136, 0.3392, 0.065], ["Si", 0.6006, 0.321, 0.7414], ["O", 0.5244, 0.611, 0.6064], ["O", 0.3927, 0.0044, 0.8059], ["Si", 0.4166, 0.3213, 0.9255], ["O", 0.2723, 0.659, 0.0157], ["Si", 0.4065, 0.1247, 0.0853], ["O", 0.4959, 0.915, 0.3014], ["O", 0.4441, 0.0147, 0.0264], ["Si", 0.0887, 0.8579, 0.688], ["Si", 0.4701, 0.2392, 0.2907], ["O", 0.5656, 0.2374, 0.3878], ["Si", 0.0928, 0.7055, 0.3158], ["O", 0.2026, 0.9305, 0.7054], ["O", 0.5726, 0.8925, 0.89], ["O", 0.1643, 0.6777, 0.4265], ["O", 0.1663, 0.3764, 0.4723], ["O", 0.6114, 0.8718, 0.1214], ["Si", 0.652, 0.6296, 0.2065], ["O", 0.0403, 0.8511, 0.5582], ["O", 0.1448, 0.2234, 0.3046], ["Si", 0.9024, 0.8468, 0.5423], ["O", 0.5879, 0.726, 0.2754], ["O", 0.5788, 0.2743, 0.6124], ["Si", 0.878, 0.5478, 0.2985], ["O", 0.7384, 0.536, 0.6106], ["O", 0.8325, 0.7604, 0.6151], ["O", 0.4645, 0.4063, 0.0223], ["O", 0.4943, 0.6741, 0.9651], ["O", 0.8791, 0.4842, 0.4166], ["Si", 0.5246, 0.824, 0.2114], ["Si", 0.0643, 0.9647, 0.2687], ["O", 0.1372, 0.3596, 0.6919], ["O", 0.6633, 0.6515, 0.7829], ["Si", 0.4753, 0.7397, 0.6062], ["Si", 0.0296, 0.4366, 0.149], ["O", 0.5665, 0.4328, 0.466], ["Ga", 0.1722, 0.9981, 0.0525], ["Ga", 0.4422, 0.4956, 0.5143], ["Si", 0.0935, 0.3269, 0.3671], ["O", 0.8775, 0.2082, 0.9677], ["O", 0.9069, 0.4808, 0.1858], ["O", 0.4694, 0.7773, 0.7327], ["O", 0.5848, 0.451, 0.7344], ["Ga", 0.2044, 0.2591, 0.8099], ["O", 0.3846, 0.2116, 0.9924], ["O", 0.0244, 0.5351, 0.7494], ["Si", 0.7051, 0.9468, 0.894], ["Ga", 0.5935, 0.8931, 0.4169], ["O", 0.7143, 0.6914, 0.1022], ["O", 0.1122, 0.5223, 0.0858], ["O", 0.8709, 0.8172, 0.412], ["O", 0.7206, 0.285, 0.7852], ["Ga", 0.7842, 0.172, 0.8519], ["Si", 0.2277, 0.5856, 0.1174], ["O", 0.0919, 0.4156, 0.2692], ["Si", 0.6321, 0.5628, 0.6881], ["Si", 0.2557, 0.0256, 0.7883], ["O", 0.3386, 0.7808, 0.3542], ["O", 0.3494, 0.409, 0.5974], ["O", 0.5064, 0.2861, 0.8325], ["O", 0.0922, 0.8349, 0.2907], ["O", 0.1807, 0.0234, 0.3225], ["O", 0.4144, 0.7705, 0.1431], ["O", 0.9463, 0.9917, 0.3285], ["O", 0.69, 0.0702, 0.9176], ["Si", 0.4523, 0.4539, 0.1487], ["Si", 0.8742, 0.9804, 0.7207], ["O", 0.5601, 0.536, 0.1738], ["O", 0.9974, 0.618, 0.5558], ["O", 0.7508, 0.5893, 0.2884], ["O", 0.244, 0.1415, 0.7334], ["O", 0.0507, 0.0019, 0.1408], ["Si", 0.4436, 0.943, 0.9109], ["O", 0.2779, 0.1099, 0.1479], ["Si", 0.9892, 0.2765, 0.9456], ["Ga", 0.2731, 0.8186, 0.2281], ["O", 0.965, 0.3556, 0.8369], ["Si", 0.2393, 0.1362, 0.2824], ["O", 0.1852, 0.6741, 0.2137], ["Si", 0.0065, 0.4075, 0.7237], ["O", 0.199, 0.0161, 0.9101], ["O", 0.9732, 0.6453, 0.3037], ["O", 0.1134, 0.7322, 0.7179], ["O", 0.2424, 0.8855, 0.1071], ["Si", 0.0859, 0.6161, 0.6596], ["O", 0.3541, 0.1836, 0.3416], ["O", 0.9674, 0.2972, 0.412], ["Si", 0.3853, 0.7338, 0.0089], ["O", 0.8217, 0.8582, 0.2014], ["O", 0.7541, 0.3169, 0.4807], ["O", 0.1037, 0.2192, 0.9137], ["O", 0.4492, 0.3586, 0.2415], ["Si", 0.7351, 0.822, 0.1011], ["O", 0.303, 0.3603, 0.8664], ["O", 0.5593, 0.813, 0.5315], ["Ga", 0.8528, 0.6231, 0.5873], ["O", 0.3674, 0.8361, 0.9316], ["O", 0.1935, 0.5496, 0.6155], ["Si", 0.6162, 0.3168, 0.4895], ["O", 0.9867, 0.9124, 0.7582], ["O", 0.4962, 0.1627, 0.1823], ["O", 0.8603, 0.9628, 0.5844], ["Si", 0.3031, 0.6854, 0.4376], ["O", 0.3468, 0.7288, 0.56], ["O", 0.9294, 0.3878, 0.6107], ["Si", 0.8795, 0.369, 0.4828], ["O", 0.3321, 0.5155, 0.1598], ["O", 0.7199, 0.9595, 0.3723]]}, "run_times": ["r²SCAN and HSE06 on the channel in our DFT code, 2 runs (3 to 12 atoms): 22 to 28 s each on 16 vCPUs (AMD EPYC, Intel Xeon).", "melt, quench and vibrations of the glass with PET-MAD, 6 runs (116 atoms): 928 to 2,333 s each on 4 vCPUs (AMD EPYC, Intel Xeon).", "r²SCAN relaxation of the glass in our DFT code, 6 runs (116 atoms): 116 to 770 s each on 16 vCPUs (AMD EPYC, Intel Xeon).", "levels of the glass in our DFT code, once with HSE06 and twice with dielectric-dependent PBE0, 6 runs (116 atoms): 387 to 1,150 s each on 16 vCPUs (AMD EPYC, Intel Xeon).", "melt and quench of the film with PET-MAD, 16 runs (128 atoms): 1,965 to 2,548 s each on 4 vCPUs (AMD EPYC).", "relaxation of the sheet on the film with PET-MAD and D3, 16 runs (164 atoms): 379 to 715 s each on 4 vCPUs (AMD EPYC).", "r²SCAN+rVV10 relaxation of the stack in our DFT code, 16 runs (164 atoms): 47 to 336 s each on 16 vCPUs (AMD EPYC, Intel Xeon)."]}